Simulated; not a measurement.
{"stack_from_the_bottom_up": "Al(111) | about 10 Å of melt-quenched TiN | Al(111)", "subject": "The electrical resistance and the adhesion of a thin melt-quenched film between two conductors, as at the floor of a via in a chip's wiring.", "series": ["Conductors on both sides of about 10 Å of melt-quenched TiN (what changes is the conductor)", "Liners between two crystals of Al(111) (what changes is the liner, which is one sheet, a film of about 1 nm, or a few such films)"], "method": {"structure": "Plane-wave PAW r²SCAN in our DFT code, at 0 K, with a smooth cutoff centred on 510 eV and no spin–orbit coupling. The slab has 196 atoms and 83 Å², with vacuum beyond it and a dipole correction. Its crystals share one plane lattice, at which each bulk was relaxed along the normal. Each lead's outer planes keep that bulk's spacing, and the upper ones move as one block. The rest was relaxed with 12 k-points in the plane and 0.2 eV of Gaussian smearing, without spin.", "search": "The film's atoms were placed at random and heated to 4750 K between frozen leads, at a chosen density, on the learned potential PET-MAD-XS. It was cooled at once or within up to 7 ps (with every mass set to 40 u), and then briefly warmed to 700 K with the leads and its thickness free. Of 45 such quenches, PET-MAD picked the lowest that kept both leads whole and were nowhere much ordered, or else the least ordered. r²SCAN relaxed 3, which can order one further, and its lowest is given. So they're small samples of a very fast quench, chosen against order, and neither the film's lowest form nor a deposited film.", "resistance": "Landauer transmission at zero bias between two semi-infinite perfect crystals, from plane-wave PAW DFT in our DFT code, in r²SCAN, PBEsol and LAK (the meta-GGA of Lebeda, Aschebrock and Kümmel), all on one structure. The junction's potential comes from a slab of 316 atoms, with about 15 Å or more of each crystal, k-points that span 38 Å or more, a Gaussian smearing of 0.1 eV and no search for lower electronic states. Each crystal's potential comes from a bulk run of its own. The plane waves fade out smoothly around 510 eV in r²SCAN, 480 eV in PBEsol and 570 eV in LAK. The conductance per area, G, is averaged over the electrons' energies at 300 K, with the atoms at rest, and is summed over 74 inequivalent k-points in r²SCAN, on a fixed mesh of 12×12. With G₁ and G₂ the perfect crystals' ballistic conductances, the specific resistance is 1/G − (1/G₁ + 1/G₂)/2, a formula that takes the arriving electrons' directions to be randomised. 1 fΩ m² is 10⁻¹⁵ Ω m².", "adhesion": "The stack is parted at the weakest rigid cut that was found, which may run through the film, along one of its faces or just inside a lead. The rigid work of separation leaves each half's atoms as they were. The potentials ranked 91 partings, and r²SCAN their best 3. The relaxed work is the same cut's, and is lowered by any energy that the quenched film frees by rearranging, so that cut or another may relax to much less. The whole film is also parted rigidly from each lead, which strips off any of its light atoms that have bonded to that lead, and can leave one with no neighbour. Each half keeps the stack's plane lattice, and for the relaxed work was shaken and relaxed by r²SCAN, with no search for reconstructions. The energies are single points with 22 k-points and 0.15 eV of smearing, extrapolated to none, each with a search for lower electronic states, which tries other magnetic orders in r²SCAN only. PBEsol and RPBE use r²SCAN's structures, scaled evenly to their own mean volume of the two leads."}, "checks_and_errors": {"resistance": "This method missed its lab check. On sharp joins of 27 pairs of elemental metals, the main method differed from the resistances measured in cold, mostly sputtered multilayers by a factor of 1.8 on average, with 16 too high, and several off by over threefold. A magnet counted by a quarter of the sum of its two spins' resistances. Without the 4 pairs that mix most in those samples the mean factor was 1.6. Where two pairs' measurements differ by over 75%, it ordered them rightly 83% of the time. Through a layer of h-BN it was many orders of magnitude under the one measurement, whose transferred sheet may not have been in clean contact. We found no usable measurement for a conducting liner, a residue or a compound's join. As a second code, SIESTA with TBtrans repeated 88 of our smaller junctions in PBEsol, on the same structures and by the same formula. Of those, 53 had a liner or residue, and 81 were drawn at random. It gave no result on 2 more. It hadn't finished 2 more. Our DFT code's whole resistance differed from SIESTA's by a median 1.9%, and by at most 17%.", "adhesion": "Works of adhesion missed our lab check, on 12 similar pairs, nearly all with Cu. Clean cells at 0 K differed from the measurements, most of which were made hot, by 99% of their size on average (10 too high).", "our_tests_of_these_stacks": "In 12 stacks without a quenched film, longer leads with refined k-points moved the resistance by under 4%, but by 9% through graphene, and in eight denser k-points moved the work by under 1%. The other samples show how much the arrangement matters. No wider repeat or slower quench was tried.", "limits": "Each sample is one small periodic patch, whose atoms are at rest. Semilocal functionals can make an oxide or a nitride conduct too well."}, "layers_in_r²SCAN": {"lower Al": {"crystal": "fcc", "surface_cells": 12, "principal_strains_in_the_plane_percent": [0.0, 0.0], "strain_along_the_normal_percent": 0.0}, "TiN": {"atoms": {"Ti": 38, "N": 38}, "atoms_per_nm2": 91.7, "range_of_their_heights_A": 10.89}, "upper Al": {"crystal": "fcc", "surface_cells": 12, "principal_strains_in_the_plane_percent": [0.0, 0.0], "strain_along_the_normal_percent": 0.0, "least_angle_between_its_closest_rows_and_those_of_the_crystal_below_deg": 0, "orientation": "the lower lead's"}}, "resistance": {"by_method": {"r²SCAN": {"specific_resistance_fOhm_m2": 3.8, "conductance_per_fOhm_m2": 0.2213, "perfect_crystal's_ballistic_conductance_per_fOhm_m2": 1.4, "percent_of_channels_reflected": 84.2, "change_in_the_resistance_on_every_other_k_point_percent": -0.6}, "PBEsol": {"specific_resistance_fOhm_m2": 3.5, "conductance_per_fOhm_m2": 0.2396, "perfect_crystal's_ballistic_conductance_per_fOhm_m2": 1.48, "percent_of_channels_reflected": 83.8, "change_in_the_resistance_on_every_other_k_point_percent": -0.7}, "LAK": {"specific_resistance_fOhm_m2": 3.94, "conductance_per_fOhm_m2": 0.2141, "perfect_crystal's_ballistic_conductance_per_fOhm_m2": 1.37, "percent_of_channels_reflected": 84.4, "change_in_the_resistance_on_every_other_k_point_percent": -0.6}}, "range_across_methods_as_percent_of_their_mean": 11.8, "what_it_adds_to_a_via_of_10_by_10_nm_in_r²SCAN_ohm": 38.0}, "adhesion": {"the weakest cut": {"rigid_work_of_separation_J_m2": {"r²SCAN": 1.64, "PBEsol": 1.78, "RPBE": 1.34}, "relaxed_work_of_separation_J_m2": {"r²SCAN": 1.61, "PBEsol": 1.76, "RPBE": 1.32}, "where": "The cut leaves the film whole, and tears 24 Al from the upper lead (whose planes have 12).", "work_functions_of_the_relaxed_faces_in_r²SCAN_eV": {"lower half": 4.1, "upper half": 3.9}}, "lower Al | TiN": {"rigid_work_of_parting_the_whole_film_from_that_lead_J_m2": {"r²SCAN": 7.3, "PBEsol": 7.34, "RPBE": 6.18}}, "TiN | upper Al": {"rigid_work_of_parting_the_whole_film_from_that_lead_J_m2": {"r²SCAN": 4.73, "PBEsol": 4.87, "RPBE": 3.94}}}, "other_samples": [{"upper_lead's_orientation": "turned by 180° about the normal from the given form's", "r²SCAN_energy_over_the_given_form_J_m2": 0.268, "r²SCAN_specific_resistance_fOhm_m2": 3.37, "r²SCAN_rigid_work_of_separation_J_m2": 1.87, "r²SCAN_relaxed_work_of_separation_J_m2": 1.64, "notes": ["The film is disordered, apart from any layering.", "The cut leaves the film whole, and tears 12 Al from the lower lead (whose planes have 12).", "As the halves relaxed, 2 of the film's 76 atoms moved by over 0.5 Å, and the furthest went 0.6 Å.", "On parting, 1 Al of the leads moved by over 1 Å (up to 1.5), and the relaxed work includes whatever that rebuilding gains."]}, {"r²SCAN_energy_over_the_given_form_J_m2": 0.736, "r²SCAN_specific_resistance_fOhm_m2": 3.75, "r²SCAN_rigid_work_of_separation_J_m2": 1.91, "r²SCAN_relaxed_work_of_separation_J_m2": 1.64, "notes": ["The film is disordered, apart from any layering.", "The cut leaves the film whole, and tears 12 Al from the lower lead (whose planes have 12).", "As the halves relaxed, none of the film's 76 atoms moved by over 0.5 Å, and the furthest went 0.2 Å."]}], "with_copper_for_comparison": {"Cu(111) | about 10 Å of melt-quenched TiN | Cu(111)": {"specific_resistance_fOhm_m2": {"r²SCAN": 4.5, "PBEsol": 4.15, "LAK": 4.62}, "rigid_work_of_separation_J_m2": {"r²SCAN": 2.14, "PBEsol": 2.34, "RPBE": 1.53}, "notes": ["The cut parts the whole film cleanly from the lower lead."]}}, "bonds_and_charges_in_r²SCAN": {"TiN": {"its_atoms": {"N": {"atoms": 38}, "Ti": {"atoms": 38}}, "their_neighbours": {"N-N": {"shortest_A": 2.62}, "N-Al": {"shortest_A": 1.79, "within_2.3_A": {"for_each_atom": 0.9, "mean_A": 1.93}}, "N-Ti": {"shortest_A": 1.9, "within_2.59_A": {"for_each_atom": 4.4, "mean_A": 2.11}}, "Ti-N": {"shortest_A": 1.9, "within_2.59_A": {"for_each_atom": 4.4, "mean_A": 2.11}}, "Ti-Al": {"shortest_A": 2.64, "within_3.19_A": {"for_each_atom": 1.0, "mean_A": 2.89}}, "Ti-Ti": {"shortest_A": 2.53, "within_3.48_A": {"for_each_atom": 8.8, "mean_A": 2.98}}}, "the_leads'_atoms_within_its_range_of_heights": {"Al": {"atoms": 4}}, "the_leads'_atoms_that_it_touches_beyond_that_range": {"Al": {"atoms": 20}}}, "the leads' deeper relaxed planes": {"lower Al": {"Al": {"atoms": 24}}, "upper Al": {"Al": {"atoms": 24}}}}, "notes": ["The film is disordered, apart from any layering: in its most ordered slice of 16 heavy atoms, the strongest Bragg peak off the normal has 0.82 of a lattice's amplitude, against 0.70 for random places.", "Of its 38 N atoms, the lower lead bonds to 9 and the upper to 6. So its formula is only what was put in, and its own metal has less N to itself than in bulk TiN.", "As the halves relaxed, none of the film's 76 atoms moved by over 0.5 Å, and the furthest went 0.1 Å."], "structure": {"about": "The relaxed slab. Its first 24 atoms and its next 24 are perfect crystal, which the lower and the upper lead continue.", "cell_A": [[9.7849, 0.0, 0.0], [-4.8924, 8.4739, 0.0], [0.0, 0.0, 44.0]], "atoms_A": [["Al", -3.262, 5.649, 8.806], ["Al", 1.631, 0.0, 8.806], ["Al", 1.631, 2.825, 8.806], ["Al", 1.631, 5.649, 8.806], ["Al", 6.523, 0.0, 8.806], ["Al", 6.523, 2.825, 8.806], ["Al", -0.815, 4.237, 8.806], ["Al", -0.815, 7.062, 8.806], ["Al", 4.077, 1.412, 8.806], ["Al", 4.077, 4.237, 8.806], ["Al", 4.077, 7.062, 8.806], ["Al", -0.815, 1.412, 8.806], ["Al", -4.077, 7.062, 6.5], ["Al", 0.815, 1.412, 6.5], ["Al", 0.815, 4.237, 6.5], ["Al", 0.815, 7.062, 6.5], ["Al", 5.708, 1.412, 6.5], ["Al", 5.708, 4.237, 6.5], ["Al", -1.631, 5.649, 6.5], ["Al", 3.262, 0.0, 6.5], ["Al", 3.262, 2.825, 6.5], ["Al", 3.262, 5.649, 6.5], ["Al", 8.154, 0.0, 6.5], ["Al", -1.631, 2.825, 6.5], ["Al", 1.384, 3.64, 35.064], ["Al", 1.384, 6.464, 35.064], ["Al", 6.277, 0.815, 35.064], ["Al", 6.277, 3.64, 35.064], ["Al", -3.508, 6.464, 35.064], ["Al", 1.384, 0.815, 35.064], ["Al", 3.83, 2.227, 35.064], ["Al", 3.83, 5.052, 35.064], ["Al", 3.83, 7.877, 35.064], ["Al", -1.062, 2.227, 35.064], ["Al", -1.062, 5.052, 35.064], ["Al", -1.062, 7.877, 35.064], ["Al", 2.2, 2.227, 37.371], ["Al", 2.2, 5.052, 37.371], ["Al", 2.2, 7.877, 37.371], ["Al", 7.092, 2.227, 37.371], ["Al", -2.693, 5.052, 37.371], ["Al", -2.693, 7.877, 37.371], ["Al", 4.646, 0.815, 37.371], ["Al", 4.646, 3.64, 37.371], ["Al", 4.646, 6.464, 37.371], ["Al", -0.247, 0.815, 37.371], ["Al", -0.247, 3.64, 37.371], ["Al", -0.247, 6.464, 37.371], ["Al", 8.951, 1.389, 15.516], ["Al", -0.856, 4.13, 15.564], ["Al", -0.764, 6.913, 17.077], ["Al", 4.11, 1.377, 15.831], ["Al", 4.066, 4.344, 15.949], ["Al", 3.792, 7.138, 15.671], ["Al", 1.275, 0.108, 16.732], ["Al", 1.709, 2.768, 15.844], ["Al", 1.636, 5.536, 15.641], ["Al", 6.722, 0.348, 16.852], ["Al", 6.586, 2.959, 15.93], ["Al", 6.317, 5.797, 15.881], ["Al", 8.115, 2.836, 13.35], ["Al", -1.654, 5.688, 13.41], ["Al", -1.584, 8.46, 13.435], ["Al", 3.317, 2.828, 13.543], ["Al", 3.264, 5.632, 13.457], ["Al", 8.111, 0.01, 13.353], ["Al", 0.899, 1.386, 13.409], ["Al", 0.853, 4.165, 13.388], ["Al", 0.819, 7.068, 13.39], ["Al", 5.752, 1.421, 13.559], ["Al", 5.704, 4.291, 13.519], ["Al", -4.084, 7.115, 13.532], ["Al", -2.455, 4.244, 11.114], ["Al", -2.457, 7.068, 11.104], ["Al", 2.481, 1.421, 11.121], ["Al", 2.475, 4.218, 11.125], ["Al", 2.456, 7.037, 11.106], ["Al", 7.326, 1.419, 11.104], ["Al", 0.012, 2.809, 11.112], ["Al", 0.004, 5.634, 11.108], ["Al", 4.91, 0.02, 11.112], ["Al", 4.91, 2.824, 11.169], ["Al", 4.905, 5.655, 11.157], ["Al", -4.888, 8.464, 11.121], ["Al", -0.946, 7.627, 27.506], ["Al", 3.838, 2.118, 27.951], ["Al", 3.863, 5.062, 28.158], ["Al", 3.684, 7.789, 28.149], ["Al", -1.124, 2.433, 28.221], ["Al", -0.751, 4.986, 26.563], ["Al", 1.377, 6.252, 28.064], ["Al", 6.216, 0.756, 28.096], ["Al", 6.198, 3.743, 28.015], ["Al", -3.533, 6.539, 27.868], ["Al", 1.448, 0.677, 28.291], ["Al", 1.418, 3.62, 28.345], ["Al", -0.292, 6.456, 30.229], ["Al", 4.613, 0.768, 30.338], ["Al", 4.647, 3.637, 30.421], ["Al", 4.661, 6.453, 30.39], ["Al", -0.294, 0.782, 30.475], ["Al", -0.275, 3.665, 30.484], ["Al", 2.197, 5.072, 30.459], ["Al", 2.162, 7.876, 30.448], ["Al", 7.05, 2.233, 30.407], ["Al", -2.7, 5.065, 30.296], ["Al", -2.683, 7.814, 30.47], ["Al", 2.266, 2.185, 30.476], ["Al", 0.564, 5.067, 32.742], ["Al", 0.534, 7.853, 32.714], ["Al", 5.45, 2.197, 32.736], ["Al", 5.464, 5.042, 32.709], ["Al", -4.337, 7.856, 32.743], ["Al", 0.557, 2.222, 32.761], ["Al", 3.009, 3.633, 32.767], ["Al", 3.02, 6.459, 32.748], ["Al", 7.886, 0.817, 32.743], ["Al", -1.907, 3.628, 32.739], ["Al", -1.877, 6.43, 32.746], ["Al", 3.013, 0.788, 32.77], ["N", 4.221, 0.245, 20.388], ["N", -0.376, 6.398, 18.918], ["Ti", 2.461, 7.393, 23.232], ["N", 4.397, 6.891, 23.061], ["Ti", 6.738, 4.742, 24.947], ["N", 4.097, 2.574, 18.866], ["N", 4.134, 4.571, 20.997], ["N", -3.11, 6.833, 24.878], ["Ti", 4.016, 4.633, 18.784], ["N", -2.019, 3.672, 26.958], ["N", 5.761, 2.849, 24.878], ["N", 0.096, 3.43, 18.715], ["Ti", -0.047, 8.326, 22.272], ["N", 0.666, 4.1, 22.548], ["N", 0.705, 7.629, 24.207], ["Ti", 3.996, 6.699, 20.947], ["Ti", -1.573, 4.594, 18.772], ["N", 2.448, 4.219, 17.012], ["Ti", -0.532, 3.028, 24.003], ["N", 4.318, 1.7, 22.88], ["Ti", 7.706, 1.09, 20.863], ["Ti", 6.094, 2.538, 18.911], ["N", 2.532, 6.067, 19.489], ["Ti", 3.593, 7.465, 18.362], ["Ti", 4.702, 1.109, 24.801], ["Ti", 1.85, 7.76, 25.845], ["Ti", 7.241, 2.036, 25.881], ["Ti", -1.112, 6.884, 24.551], ["N", -1.362, 6.912, 22.523], ["Ti", -1.279, 4.966, 22.544], ["Ti", -1.58, 6.826, 20.475], ["Ti", 2.094, 0.255, 25.427], ["Ti", 2.104, 2.442, 22.977], ["Ti", 1.104, 7.658, 19.649], ["Ti", -3.399, 6.796, 22.775], ["N", 0.028, 5.404, 16.533], ["N", 8.324, 2.064, 22.511], ["N", 0.888, 1.65, 24.474], ["Ti", 4.291, 3.726, 25.772], ["Ti", 2.009, 2.669, 18.762], ["N", 2.513, 1.462, 16.927], ["N", -3.654, 6.83, 20.712], ["N", 0.404, 0.159, 18.457], ["N", -2.586, 7.009, 16.974], ["N", -0.893, 4.911, 24.626], ["N", -1.521, 4.661, 20.665], ["N", 1.952, 2.439, 20.843], ["Ti", -0.095, 3.046, 20.856], ["N", 3.335, 1.853, 26.062], ["Ti", 1.678, 3.019, 25.786], ["N", 6.164, 4.539, 18.796], ["Ti", 3.691, 0.683, 18.564], ["N", 2.861, 3.902, 24.356], ["Ti", -0.875, 1.759, 18.257], ["N", 1.073, 4.785, 26.794], ["Ti", 4.164, 4.854, 23.119], ["N", 6.393, 4.738, 22.903], ["N", 4.896, 0.102, 16.962], ["Ti", 1.313, 5.166, 24.166], ["N", 4.622, 5.963, 17.052], ["Ti", 4.687, 6.756, 25.236], ["N", 5.348, 5.243, 26.708], ["Ti", 1.139, 5.113, 18.355], ["Ti", 2.132, 4.624, 21.094], ["Ti", 6.141, 4.643, 20.854], ["N", 7.204, 0.637, 18.785], ["N", 1.831, 7.852, 21.453], ["Ti", 4.065, 2.356, 20.962], ["Ti", 6.408, 2.694, 22.892], ["N", 0.612, 2.156, 27.423], ["Ti", -0.276, 0.506, 23.199], ["Ti", -0.26, 0.926, 26.058], ["N", 8.199, 0.061, 24.8], ["Ti", -3.738, 6.584, 18.687], ["N", 6.176, 2.515, 20.86], ["Ti", 1.069, 0.426, 20.339]]}, "run_times": ["r²SCAN relaxation of a bulk crystal, in our DFT code (1 atoms): 4 s on 8 vCPUs (AMD EPYC).", "r²SCAN relaxation of the bulk crystals on their common plane lattice, in our DFT code (1 atoms): 9 s on 16 vCPUs (AMD EPYC).", "melting and quenching of the film with the learned potentials PET-MAD-XS and PET-MAD (196 atoms): 1,685 s on 16 vCPUs (AMD EPYC).", "r²SCAN relaxation of the stack, in our DFT code, 3 runs (196 atoms): 30 to 34 s each on one H100.", "r²SCAN single point, in our DFT code, 17 runs (136 to 196 atoms): 63 to 322 s each on one H100.", "search for the weakest rigid cut with the learned potentials PET-MAD-XS and PET-MAD, 3 runs (196 atoms): 196 to 258 s each on 16 vCPUs (AMD EPYC).", "r²SCAN single point, in our DFT code, 14 runs (36 to 60 atoms): 115 to 454 s each on 16 vCPUs (AMD EPYC, AMD EPYC 9755, AMD EPYC 9R45, Intel Xeon, Intel Xeon 6975P-C, Intel Xeon Platinum 8488C).", "r²SCAN relaxation of one of the parted halves, in our DFT code, 3 runs (148 to 160 atoms): 23 to 40 s each on one H100.", "PBEsol relaxation of a bulk crystal, in our DFT code (1 atoms): 5 s on 8 vCPUs (AMD EPYC).", "PBEsol single point, in our DFT code, 5 runs (136 to 196 atoms): 28 to 46 s each on one H100.", "RPBE relaxation of a bulk crystal, in our DFT code (1 atoms): 5 s on 8 vCPUs (AMD EPYC).", "RPBE single point, in our DFT code, 5 runs (136 to 196 atoms): 30 to 44 s each on one H100.", "r²SCAN relaxation of one of the parted halves, in our DFT code, 3 runs (36 to 48 atoms): 32 to 49 s each on 16 vCPUs (AMD EPYC, Intel Xeon).", "PBEsol single point, in our DFT code, 4 runs (36 to 60 atoms): 93 to 162 s each on 16 vCPUs (AMD EPYC 9R45, Intel Xeon, Intel Xeon 6975P-C).", "RPBE single point, in our DFT code, 4 runs (36 to 60 atoms): 74 to 260 s each on 16 vCPUs (AMD EPYC 9755, AMD EPYC 9R45, Intel Xeon).", "r²SCAN transmission in our DFT code, 3 runs (316 atoms): 111 to 121 s each on one H100.", "PBEsol transmission in our DFT code (316 atoms): 100 s on one H100.", "LAK transmission in our DFT code (316 atoms): 135 s on one H100."]}